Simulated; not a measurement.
{"formula": "ZnFeSiO4", "space_group": "Cmcm", "property": "band gap and magnetic moments under pressure", "method": {"name": "r²SCAN+U (U = 2.5 eV on Fe), from cells of slightly less and more volume with the shape and atoms relaxed, at 0 K", "program": "dft", "known_error": "In our tests of r²SCAN on nine mostly stiff crystals without moments, the gap's dE/d ln V was on average 1.0 eV from the measured one and its dE/dP 7 meV per GPa, though a soft crystal's error per GPa can be many times that, and those tests say nothing of a magnet's slopes."}, "notes": ["The remaining notes are on the crystal's structure and ground state.", "In our tests on oxides, the gap in r²SCAN with a U missed measured ones by 0.5 eV on average, and was about as often too wide as too narrow.", "r²SCAN+U can choose the wrong magnetic order, or give one to a crystal that really has none."], "caution": "The crystal's structure or ground state is in some doubt; see the notes after the results.", "values": {"gap_slope_with_pressure_meV_per_GPa": -7.7, "gap_slope_with_log_volume_eV": 1.17, "least_direct_gap_slope_with_log_volume_eV": 1.12, "log_moment_slope_with_log_volume": 0.07, "hydrostatic_bulk_modulus_GPa": 152}, "structure": {"cell": {"a": 5.743, "b": 8.568, "c": 6.085}, "sites": [["Zn", "4c", 0, 0.3377, 0.25], ["Fe", "4a", 0, 0, 0], ["Si", "4c", 0, 0.6487, 0.25], ["O", "8f", 0, 0.24, 0.5335], ["O", "8g", 0.2234, 0.5276, 0.25]], "relaxed_in": "r²SCAN+U (U = 2.5 eV on Fe)", "starting_structure": "a calculated one from the Alexandria database"}, "ground_state": {"method": "r²SCAN+U", "program": "dft", "energy_above_hull_meV_per_atom": 33, "band_gap_eV": 1.85, "magnetic_order": "antiferromagnetic"}, "notes_on_the_results": {"notes": ["With 2% less and more volume (steps of 0.02 in ln V), and the shape and atoms relaxed, in the same magnetic order, the pressure changes by +3.20 and −2.90 GPa, which is a bulk modulus of 152 GPa. Each 1% of volume changes a by 0.55%, b by 0.20% and c by 0.24%.", "The r²SCAN+U gap changes by −22 meV when squeezed and by +25 meV when stretched, so dE/d ln V is 1.17 eV and dE/dP is −7.7 meV per GPa.", "The least direct gap changes by −21 meV when squeezed and by +24 meV when stretched, so its dE/d ln V is 1.12 eV and its dE/dP is −7.4 meV per GPa.", "The integral of the spin density's size, which is 0.56 μB per atom, changes by −0.14% when squeezed and by +0.13% when stretched, so d ln m/d ln V is 0.07.", "The remaining notes are on the crystal's structure and ground state.", "In rougher runs, whose k-points may differ, another magnetic order lies only 1.7 meV per Fe above the one that is given, and has a gap in r²SCAN+U that is about 0.4 eV narrower."]}, "run_times": {"this_property": ["r²SCAN+U relaxation in a fixed cell, 6 runs (14 atoms, 294 k-points, spin-polarised): from 29 s (3 steps) to 82 s (5 steps) on 16 vCPUs, summing to 5.2 min.", "r²SCAN+U single point with band energies, 3 runs (14 atoms, 294 k-points, bands at 43 k-points, spin-polarised): 16 to 25 s each on 16 vCPUs, summing to 62 s.", "Together these used 1.7 vCPU-hours."]}}